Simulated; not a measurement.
{"formula": "YScAl2", "space_group": "Fm-3m", "property": "Bader charges", "method": {"name": "r²SCAN, with Bader's analysis of the density", "program": "our DFT code", "known_error": "In our tests on over 100 crystals, our DFT code's and VASP's mean charges of an element differed by 0.01 e in the median, and by about 0.3 e at most, in perchlorates, where our DFT code's match a calculation with all the electrons."}, "notes": ["A Bader charge is not an oxidation state: in a salt it's usually smaller, and in an alloy it also counts how the atoms share the space.", "Our own script averages the atoms' charges, and gives any maximum of the density on a bond between two like atoms of a non-metal or metalloid to those atoms.", "Electrons between the atoms, as in an electride, count as an atom's unless the density has a maximum there."], "caution": "The crystal's structure or ground state is in some doubt; see the notes after the results.", "values": {"mean_charges_e": {"Y": 1.29, "Sc": 1.32, "Al": -1.3}, "mean_basin_volumes_Å3": {"Y": 17.0, "Sc": 13.2, "Al": 27.4}}, "structure": {"cell": {"a": 6.979}, "sites": [["Y", "4a", 0, 0, 0], ["Sc", "4b", 0.5, 0.5, 0.5], ["Al", "8c", 0.25, 0.25, 0.25]], "relaxed_in": "r²SCAN", "starting_structure": "a calculated one from the Alexandria database"}, "ground_state": {"method": "r²SCAN", "program": "our DFT code", "energy_above_hull_meV_per_atom": 53, "magnetic_order": "none"}, "notes_on_the_results": {"notes": ["The remaining notes are on the crystal's structure and ground state.", "Another structure of this formula, one from Alexandria in space group P4/mmm, lies 17 meV per atom below the crystal."]}, "run_times": {"this_property": ["Our DFT code, r²SCAN single point with Bader charges (4 atoms, 14×14×14 k-mesh): 13 s on 4 vCPUs (Intel Xeon)."]}}